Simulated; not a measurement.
{"formula": "ZnSe", "space_group": "P6_3mc", "property": "elastic stiffness", "method": {"name": "r²SCAN, from the stresses under strains of about 1% with the atoms relaxed, at 0 K", "program": "dft", "known_error": "In our tests of r²SCAN on semiconductors and insulators without moments, the bulk modulus was typically 6% from the measured one (167 crystals), and the shear modulus 4%, mostly too high (57)."}, "notes": ["The constants are the independent ones, in Voigt's notation, with x along a and y in the plane of a and b.", "The first three moduli are a polycrystal's, as Hill's means of Reuss's and Voigt's bounds, and they give the sound speeds and the Debye temperature. The hydrostatic bulk modulus is a single crystal's, in the limit of zero pressure. The minimum conductivity is Cahill's estimate of what vibrations alone would carry in the same solid fully disordered, at high temperature, and isn't the crystal's.", "An elastically stable crystal can still have unstable vibrations.", "The remaining notes are on the crystal's structure and ground state.", "A crystal with this formula and space group has been made, but this one began from another, predicted structure, and needn't have the same arrangement of atoms.", "The gap in r²SCAN is typically 20 to 30% too narrow, by our tests."], "values": {"bulk_modulus_GPa": 65.2, "shear_modulus_GPa": 30.0, "young_modulus_GPa": 78.0, "poisson_ratio": 0.3, "elastically_stable": true, "elastic_constants_GPa": {"C11": 108, "C12": 49.2, "C13": 37.4, "C33": 122, "C44": 25.8}, "density_g_per_cm3": 5.27, "hydrostatic_bulk_modulus_GPa": 65.2, "bulk_modulus_bounds_GPa": [65.2, 65.2], "shear_modulus_bounds_GPa": [29.5, 30.5], "universal_anisotropy_index": 0.17, "bulk_over_shear_modulus": 2.17, "young_moduli_along_x_y_z_GPa": [81.9, 81.9, 104], "linear_compressibilities_along_x_y_z_per_TPa": [5.16, 5.16, 5.03], "longitudinal_sound_speed_km_per_s": 4.47, "transverse_sound_speed_km_per_s": 2.39, "mean_sound_speed_km_per_s": 2.67, "debye_temperature_K": 280, "minimum_lattice_thermal_conductivity_W_per_m_K": 0.64}, "measured": ["Measured on ZnSe (F-43m): Debye temperature 271.7 K (calorimetric, extrapolated to 0 K).", "Measured on ZnSe (F-43m): Debye temperature 270 K (calorimetric, T to 0 limit, from fit to heat capacity data).", "Measured on ZnSe (F-43m): Debye temperature 289 K (calorimetric, low-temperature heat capacity).", "Measured on ZnSe (sphalerite, F-43m): Poisson's ratio 0.28 (CVD material).", "Measured on ZnSe (F-43m): Young's modulus 70.97 GPa.", "Measured on ZnSe (F-43m): Young's modulus 68.9 GPa.", "Measured on ZnSe (F-43m): Young's modulus 71 GPa (298 K, Irtran 4).", "Measured on ZnSe (F-43m): bulk modulus 62.5 GPa.", "Measured on ZnSe (F-43m): bulk modulus 64.9 GPa (polycrystal, ultrasonic pulse-echo overlap).", "Measured on ZnSe (F-43m): bulk modulus 62.4 GPa.", "Measured on ZnSe (F-43m): density 5.27 g/cm³ (Irtran 4).", "Measured on ZnSe (cubic, F-43m): density 5.266 g/cm³ (300 K).", "Measured on ZnSe (sphalerite, F-43m): density 5.264 g/cm³.", "Measured on ZnSe (F-43m): longitudinal speed of sound 4.37 km/s.", "Measured on ZnSe (F-43m): longitudinal speed of sound 4.58 km/s.", "Measured on ZnSe (F-43m): longitudinal speed of sound 4.27 km/s (298 K).", "Measured on ZnSe (F-43m): shear modulus 28.5 GPa (polycrystal).", "Measured on ZnSe (F-43m): shear modulus 29 GPa (polycrystal, 298 K).", "Measured on ZnSe (F-43m): shear modulus 29.1 GPa.", "Measured on ZnSe (F-43m): transverse speed of sound 2.46 km/s."], "structure": {"cell": {"a": 4.005, "c": 26.191}, "sites": [["Zn", "2a", 0, 0, 0], ["Zn", "2b", "1/3", "2/3", 0.1249], ["Zn", "2b", "1/3", "2/3", 0.3752], ["Zn", "2b", "1/3", "2/3", 0.75], ["Se", "2a", 0, 0, 0.0937], ["Se", "2b", "1/3", "2/3", 0.2185], ["Se", "2b", "1/3", "2/3", 0.4688], ["Se", "2b", "1/3", "2/3", 0.8439]], "relaxed_in": "r²SCAN", "starting_structure": "a guess, made by putting other elements into another crystal's structure, and relaxing or resizing it with learned potentials"}, "ground_state": {"method": "r²SCAN", "program": "dft", "energy_above_hull_meV_per_atom": 0, "magnetic_order": "none"}, "run_times": {"this_property": ["r²SCAN relaxation in a fixed cell for the elastic constants, 5 runs (16 atoms, 98 k-points): from 13 s (2 steps) to 33 s (3 steps) on 16 vCPUs (AMD EPYC), summing to 1.9 min."]}}